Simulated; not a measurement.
{"series": "XPS lines: interstitial H in a stack of monoclinic HfO₂(001) on amorphous SiO₂, by its depth at interface 2, monoclinic HfO₂(001) over amorphous SiO₂", "what_changes": "its depth. The atom with the hole differs too, as each member says", "about": "These values are gathered from the members' own records, and the series may have further members that aren't given here. A pair of members is compared in the methods that have both. The methods disagree on it if two put it in opposite orders, each by more than any stated margin, and it's otherwise too close to tell if one is within that margin. Signs are counted likewise. A percentage is null where the mean size is within the margin. Agreement between methods doesn't show that they're right.", "quantities": [{"quantity": "the change that the defect makes in an atom's O 1s binding energy, in eV, with the defect in charge −1", "methods_and_checks": ["XPS binding energies by ΔSCF in VASP 6.6.1, with plane waves to 420 eV and PAW potentials, in the screened hybrid HSE06, the meta-GGA r²SCAN and the GGA PBEsol, each self-consistent. A binding energy is the total energy with one core electron taken from one atom, less the ground state's, with the atoms held. The valence electrons relax about the hole. The hole is spherical and has no spin, and the other core electrons are frozen, so there are no multiplets, spin–orbit splittings, satellites or widths. The structures were relaxed beforehand in our DFT code's HSE06. The runs have the one k-point (¼, ¼, ¼). The electron leaves the cell, and the hole's periodic images are removed by this study's own solution of Komsa and Pasquarello's model, with the layers' calculated optical permittivities. That leaves a lone hole at its nearest interface, with the thick layer on each side going on for ever, and with any layer of under 8.5 Å between them as it is. No layer has free carriers. The defect has the lowest form that a search found near its site, from starts that were built by rule or proposed by learned potentials. It's named as it was built, and its bonds show what it became. Only a few of the added and near atoms have a hole. Most near ones were picked for a bond to an added atom or for the largest change of their potential in our DFT code, so they aren't typical. Each charge has the spin that a search for lower electronic states found in our DFT code, and keeps it with the hole. Of the charges that stayed at the defect, those given are up to three that HSE06 has lowest as the Fermi level crosses the gap of monoclinic HfO₂, with the one at its top, and the neutral one of a bare O vacancy. None under −4 was tried, and those over +4 only for some impurities and added protons. The defect's own images are removed by that model too, with static permittivities, and its cell is lined up with the clean stack at the far atoms. Each binding energy is calculated as a difference from the same line in a gas, and put on an absolute scale by the measured O 1s at 539.9 eV in H₂O (as given in Huang, J. Chem. Theory Comput., 20, 7990, 2024). A shift uses no measured value. The valence edge of monoclinic HfO₂ is its bulk's, at the layer's middle in the clean stack, in each functional's own bands, and a crystal's includes spin–orbit coupling. Its distance from this cell's last filled level is our DFT code's, with r²SCAN's for PBEsol. A measurement from the Fermi level is higher by that level's height over the edge. Against measurements, this study's HSE06 values (r²SCAN's at metals) were off on average by 0.32 eV (28.4%) in 55 shifts of atoms at interfaces or defects (with the right sign in 50 of the 51 of 0.3 eV or more), 0.33 eV (12.1%) in 16 shifts between layers (with the right sign in 16 of the 16 of 0.3 eV or more) and 0.42 eV (42% of a typical shift of 1 eV) in 38 lines counted from another element's or from a metal's Fermi level. Our marks are 25% with nine right signs in ten for each of the first two groups, and 0.5 eV for the third. By those, the first misses. Without GeO₂'s values, whose miss led us to change Ge's PAW file, the first group was 0.29 eV (26.6%) off, and the first misses. 49 more measured values have no calculated one. A measured peak's assignment to a bonding is itself often inferred, and some were measured on another shell, as Ga's and Ge's 3d. Of the shifts in the first two groups, O's 12 were 0.50 eV (32.1%) off. As a test of the frozen core, HSE06's shifts between gas molecules were set against all-electron ΔSCF in PySCF: O 1s was, on average over 15 shifts, 0.02 eV (1%) off. Each value is one atom's, in one small model, and atoms of one bonding differ by a few tenths of an eV in a glass. The core is frozen but for the hole."], "members": [{"member": "interstitial H, 4.7 Å into the amorphous SiO₂ from interface 1: O207, 8.1 Å from the defect's centre, with bonds to one Hf and one Si"}, {"member": "interstitial H, 4.7 Å into the amorphous SiO₂ from interface 1: O259, 2.3 Å from the defect's centre, with bonds to two Si"}, {"member": "interstitial H, 4.1 Å into the amorphous SiO₂ from interface 2: O251, 4.5 Å from the defect's centre, with bonds to two Hf", "HSE06": -2.57, "r²SCAN": -2.5, "PBEsol": -2.36}, {"member": "interstitial H, 4.1 Å into the amorphous SiO₂ from interface 2: O262, 2.5 Å from the defect's centre, with bonds to two Si", "HSE06": -0.65, "r²SCAN": -0.61, "PBEsol": -0.59}, {"member": "interstitial H, 3.1 Å into the amorphous SiO₂ from interface 2: O139, 2.5 Å from the defect's centre, with bonds to two Si and one Hf", "HSE06": 0.45, "r²SCAN": 0.46, "PBEsol": 0.47}, {"member": "interstitial H, 3.1 Å into the amorphous SiO₂ from interface 2: O200, 2.6 Å from the defect's centre, with bonds to two Si", "r²SCAN": -0.24, "PBEsol": -0.23}, {"member": "interstitial H, 0.5 Å into the amorphous SiO₂ from interface 2: O203, 4.3 Å from the defect's centre, with bonds to one Hf and one Si", "PBEsol": -0.24}, {"member": "interstitial H, 0.4 Å into the monoclinic HfO₂ from interface 2: O143, 2.7 Å from the defect's centre, with bonds to two Hf", "HSE06": -0.5, "r²SCAN": -0.48, "PBEsol": -0.45}, {"member": "interstitial H, 4.2 Å into the monoclinic HfO₂ from interface 2: O131, 5.1 Å from the defect's centre, with bonds to two Hf"}, {"member": "interstitial H, 4.5 Å into the monoclinic HfO₂ from interface 2: O51, 2.3 Å from the defect's centre, with bonds to three Hf", "HSE06": -0.2, "r²SCAN": -0.18, "PBEsol": -0.15}, {"member": "interstitial H, 4.5 Å into the monoclinic HfO₂ from interface 2: O76, 2.1 Å from the defect's centre, with bonds to four Hf", "HSE06": -0.63, "r²SCAN": -0.61, "PBEsol": -0.55}]}, {"quantity": "the change that the defect makes in an atom's Si 2p binding energy, in eV, with the defect in charge −1", "methods_and_checks": ["XPS binding energies by ΔSCF in VASP 6.6.1, with plane waves to 420 eV and PAW potentials, in the screened hybrid HSE06, the meta-GGA r²SCAN and the GGA PBEsol, each self-consistent. A binding energy is the total energy with one core electron taken from one atom, less the ground state's, with the atoms held. The valence electrons relax about the hole. The hole is spherical and has no spin, and the other core electrons are frozen, so there are no multiplets, spin–orbit splittings, satellites or widths. The structures were relaxed beforehand in our DFT code's HSE06. The runs have the one k-point (¼, ¼, ¼). The electron leaves the cell, and the hole's periodic images are removed by this study's own solution of Komsa and Pasquarello's model, with the layers' calculated optical permittivities. That leaves a lone hole at its nearest interface, with the thick layer on each side going on for ever, and with any layer of under 8.5 Å between them as it is. No layer has free carriers. The defect has the lowest form that a search found near its site, from starts that were built by rule or proposed by learned potentials. It's named as it was built, and its bonds show what it became. Only a few of the added and near atoms have a hole. Most near ones were picked for a bond to an added atom or for the largest change of their potential in our DFT code, so they aren't typical. Each charge has the spin that a search for lower electronic states found in our DFT code, and keeps it with the hole. Of the charges that stayed at the defect, those given are up to three that HSE06 has lowest as the Fermi level crosses the gap of monoclinic HfO₂, with the one at its top, and the neutral one of a bare O vacancy. None under −4 was tried, and those over +4 only for some impurities and added protons. The defect's own images are removed by that model too, with static permittivities, and its cell is lined up with the clean stack at the far atoms. Each binding energy is calculated as a difference from the same line in a gas, and put on an absolute scale by the measured Si 2p at 107.3 eV in SiH₄ (as given in Ozaki, arXiv:1607.05544, 2016). A shift uses no measured value. The valence edge of monoclinic HfO₂ is its bulk's, at the layer's middle in the clean stack, in each functional's own bands, and a crystal's includes spin–orbit coupling. Its distance from this cell's last filled level is our DFT code's, with r²SCAN's for PBEsol. A measurement from the Fermi level is higher by that level's height over the edge. Against measurements, this study's HSE06 values (r²SCAN's at metals) were off on average by 0.32 eV (28.4%) in 55 shifts of atoms at interfaces or defects (with the right sign in 50 of the 51 of 0.3 eV or more), 0.33 eV (12.1%) in 16 shifts between layers (with the right sign in 16 of the 16 of 0.3 eV or more) and 0.42 eV (42% of a typical shift of 1 eV) in 38 lines counted from another element's or from a metal's Fermi level. Our marks are 25% with nine right signs in ten for each of the first two groups, and 0.5 eV for the third. By those, the first misses. Without GeO₂'s values, whose miss led us to change Ge's PAW file, the first group was 0.29 eV (26.6%) off, and the first misses. 49 more measured values have no calculated one. A measured peak's assignment to a bonding is itself often inferred, and some were measured on another shell, as Ga's and Ge's 3d. Of the shifts in the first two groups, Si's 36 were 0.20 eV (10.8%) off. As a test of the frozen core, HSE06's shifts between gas molecules were set against all-electron ΔSCF in PySCF: Si 2p was, on average over 5 shifts, 0.26 eV (12%) too large. Each value is one atom's, in one small model, and atoms of one bonding differ by a few tenths of an eV in a glass. The core is frozen but for the hole."], "members": [{"member": "interstitial H, 4.7 Å into the amorphous SiO₂ from interface 1: Si167, bonded to the added H, with bonds to four O and one H"}, {"member": "interstitial H, 4.1 Å into the amorphous SiO₂ from interface 2: Si181, bonded to the added H, with bonds to three O and one H", "HSE06": -0.85, "r²SCAN": -0.81, "PBEsol": -0.76}, {"member": "interstitial H, 3.1 Å into the amorphous SiO₂ from interface 2: Si172, bonded to the added H, with bonds to three O and one H", "HSE06": -0.45, "r²SCAN": -0.43, "PBEsol": -0.38}, {"member": "interstitial H, 0.5 Å into the amorphous SiO₂ from interface 2: Si187, bonded to the added H, with bonds to three O and one H", "HSE06": -0.85, "r²SCAN": -0.86, "PBEsol": -0.8}]}, {"quantity": "the change that the defect makes in an atom's O 1s binding energy, in eV, with the defect in charge +1", "methods_and_checks": ["XPS binding energies by ΔSCF in VASP 6.6.1, with plane waves to 420 eV and PAW potentials, in the screened hybrid HSE06, the meta-GGA r²SCAN and the GGA PBEsol, each self-consistent. A binding energy is the total energy with one core electron taken from one atom, less the ground state's, with the atoms held. The valence electrons relax about the hole. The hole is spherical and has no spin, and the other core electrons are frozen, so there are no multiplets, spin–orbit splittings, satellites or widths. The structures were relaxed beforehand in our DFT code's HSE06. The runs have the one k-point (¼, ¼, ¼). The electron leaves the cell, and the hole's periodic images are removed by this study's own solution of Komsa and Pasquarello's model, with the layers' calculated optical permittivities. That leaves a lone hole at its nearest interface, with the thick layer on each side going on for ever, and with any layer of under 8.5 Å between them as it is. No layer has free carriers. The defect has the lowest form that a search found near its site, from starts that were built by rule or proposed by learned potentials. It's named as it was built, and its bonds show what it became. Only a few of the added and near atoms have a hole. Most near ones were picked for a bond to an added atom or for the largest change of their potential in our DFT code, so they aren't typical. Each charge has the spin that a search for lower electronic states found in our DFT code, and keeps it with the hole. Of the charges that stayed at the defect, those given are up to three that HSE06 has lowest as the Fermi level crosses the gap of monoclinic HfO₂, with the one at its top, and the neutral one of a bare O vacancy. None under −4 was tried, and those over +4 only for some impurities and added protons. The defect's own images are removed by that model too, with static permittivities, and its cell is lined up with the clean stack at the far atoms. Each binding energy is calculated as a difference from the same line in a gas, and put on an absolute scale by the measured O 1s at 539.9 eV in H₂O (as given in Huang, J. Chem. Theory Comput., 20, 7990, 2024). A shift uses no measured value. The valence edge of monoclinic HfO₂ is its bulk's, at the layer's middle in the clean stack, in each functional's own bands, and a crystal's includes spin–orbit coupling. Its distance from this cell's last filled level is our DFT code's, with r²SCAN's for PBEsol. A measurement from the Fermi level is higher by that level's height over the edge. Against measurements, this study's HSE06 values (r²SCAN's at metals) were off on average by 0.32 eV (28.4%) in 55 shifts of atoms at interfaces or defects (with the right sign in 50 of the 51 of 0.3 eV or more), 0.33 eV (12.1%) in 16 shifts between layers (with the right sign in 16 of the 16 of 0.3 eV or more) and 0.42 eV (42% of a typical shift of 1 eV) in 38 lines counted from another element's or from a metal's Fermi level. Our marks are 25% with nine right signs in ten for each of the first two groups, and 0.5 eV for the third. By those, the first misses. Without GeO₂'s values, whose miss led us to change Ge's PAW file, the first group was 0.29 eV (26.6%) off, and the first misses. 49 more measured values have no calculated one. A measured peak's assignment to a bonding is itself often inferred, and some were measured on another shell, as Ga's and Ge's 3d. Of the shifts in the first two groups, O's 12 were 0.50 eV (32.1%) off. As a test of the frozen core, HSE06's shifts between gas molecules were set against all-electron ΔSCF in PySCF: O 1s was, on average over 15 shifts, 0.02 eV (1%) off. Each value is one atom's, in one small model, and atoms of one bonding differ by a few tenths of an eV in a glass. The core is frozen but for the hole."], "members": [{"member": "interstitial H, 3.3 Å into the amorphous SiO₂ from interface 2: O251, 3.6 Å from the defect's centre, with bonds to two Hf and one Si", "HSE06": 0.85, "r²SCAN": 0.84, "PBEsol": 0.8}, {"member": "interstitial H, 3.3 Å into the amorphous SiO₂ from interface 2: O262, bonded to the added H, with bonds to two Si and one H", "HSE06": 4.08, "r²SCAN": 4.03, "PBEsol": 3.86}, {"member": "interstitial H, 1.7 Å into the amorphous SiO₂ from interface 2: O139, bonded to the added H, with bonds to one H, one Hf and one Si", "HSE06": 3.19, "r²SCAN": 3.16, "PBEsol": 2.96}, {"member": "interstitial H, 1.7 Å into the amorphous SiO₂ from interface 2: O200, 1.8 Å from the defect's centre, with bonds to two Si", "HSE06": 0.84, "r²SCAN": 0.83, "PBEsol": 0.81}, {"member": "interstitial H, 1.3 Å into the amorphous SiO₂ from interface 2: O207, bonded to the added H, with bonds to one H, one Hf and one Si", "HSE06": 3.38, "r²SCAN": 3.36, "PBEsol": 3.16}, {"member": "interstitial H, 1.3 Å into the amorphous SiO₂ from interface 2: O259, 7.5 Å from the defect's centre, with bonds to two Si", "HSE06": 0.16, "r²SCAN": 0.16, "PBEsol": 0.16}, {"member": "interstitial H, 0.6 Å into the amorphous SiO₂ from interface 2: O203, bonded to the added H, with bonds to one H, one Hf and one Si"}, {"member": "interstitial H, 0.5 Å into the amorphous SiO₂ from interface 2: O143, bonded to the added H, with bonds to two Hf and one H", "HSE06": 2.93, "r²SCAN": 2.88}, {"member": "interstitial H, 0.2 Å into the monoclinic HfO₂ from interface 2: O131, bonded to the added H, with bonds to two Hf and one H", "HSE06": 2.34, "r²SCAN": 2.29, "PBEsol": 2.11}, {"member": "interstitial H, 5.6 Å into the monoclinic HfO₂ from interface 2: O51, bonded to the added H, with bonds to three Hf and one H", "HSE06": 2.6, "r²SCAN": 2.55, "PBEsol": 2.35}, {"member": "interstitial H, 5.6 Å into the monoclinic HfO₂ from interface 2: O76, 3.1 Å from the defect's centre, with bonds to four Hf", "HSE06": 0.32}]}, {"quantity": "the change that the defect makes in an atom's Si 2p binding energy, in eV, with the defect in charge +1", "methods_and_checks": ["XPS binding energies by ΔSCF in VASP 6.6.1, with plane waves to 420 eV and PAW potentials, in the screened hybrid HSE06, the meta-GGA r²SCAN and the GGA PBEsol, each self-consistent. A binding energy is the total energy with one core electron taken from one atom, less the ground state's, with the atoms held. The valence electrons relax about the hole. The hole is spherical and has no spin, and the other core electrons are frozen, so there are no multiplets, spin–orbit splittings, satellites or widths. The structures were relaxed beforehand in our DFT code's HSE06. The runs have the one k-point (¼, ¼, ¼). The electron leaves the cell, and the hole's periodic images are removed by this study's own solution of Komsa and Pasquarello's model, with the layers' calculated optical permittivities. That leaves a lone hole at its nearest interface, with the thick layer on each side going on for ever, and with any layer of under 8.5 Å between them as it is. No layer has free carriers. The defect has the lowest form that a search found near its site, from starts that were built by rule or proposed by learned potentials. It's named as it was built, and its bonds show what it became. Only a few of the added and near atoms have a hole. Most near ones were picked for a bond to an added atom or for the largest change of their potential in our DFT code, so they aren't typical. Each charge has the spin that a search for lower electronic states found in our DFT code, and keeps it with the hole. Of the charges that stayed at the defect, those given are up to three that HSE06 has lowest as the Fermi level crosses the gap of monoclinic HfO₂, with the one at its top, and the neutral one of a bare O vacancy. None under −4 was tried, and those over +4 only for some impurities and added protons. The defect's own images are removed by that model too, with static permittivities, and its cell is lined up with the clean stack at the far atoms. Each binding energy is calculated as a difference from the same line in a gas, and put on an absolute scale by the measured Si 2p at 107.3 eV in SiH₄ (as given in Ozaki, arXiv:1607.05544, 2016). A shift uses no measured value. The valence edge of monoclinic HfO₂ is its bulk's, at the layer's middle in the clean stack, in each functional's own bands, and a crystal's includes spin–orbit coupling. Its distance from this cell's last filled level is our DFT code's, with r²SCAN's for PBEsol. A measurement from the Fermi level is higher by that level's height over the edge. Against measurements, this study's HSE06 values (r²SCAN's at metals) were off on average by 0.32 eV (28.4%) in 55 shifts of atoms at interfaces or defects (with the right sign in 50 of the 51 of 0.3 eV or more), 0.33 eV (12.1%) in 16 shifts between layers (with the right sign in 16 of the 16 of 0.3 eV or more) and 0.42 eV (42% of a typical shift of 1 eV) in 38 lines counted from another element's or from a metal's Fermi level. Our marks are 25% with nine right signs in ten for each of the first two groups, and 0.5 eV for the third. By those, the first misses. Without GeO₂'s values, whose miss led us to change Ge's PAW file, the first group was 0.29 eV (26.6%) off, and the first misses. 49 more measured values have no calculated one. A measured peak's assignment to a bonding is itself often inferred, and some were measured on another shell, as Ga's and Ge's 3d. Of the shifts in the first two groups, Si's 36 were 0.20 eV (10.8%) off. As a test of the frozen core, HSE06's shifts between gas molecules were set against all-electron ΔSCF in PySCF: Si 2p was, on average over 5 shifts, 0.26 eV (12%) too large. Each value is one atom's, in one small model, and atoms of one bonding differ by a few tenths of an eV in a glass. The core is frozen but for the hole."], "members": [{"member": "interstitial H, 3.3 Å into the amorphous SiO₂ from interface 2: Si181, 2.3 Å from the defect's centre, with bonds to four O", "HSE06": 1.45, "r²SCAN": 1.42, "PBEsol": 1.35}, {"member": "interstitial H, 1.7 Å into the amorphous SiO₂ from interface 2: Si172, 2.3 Å from the defect's centre, with bonds to four O", "HSE06": 1.17, "r²SCAN": 1.15, "PBEsol": 1.08}, {"member": "interstitial H, 1.3 Å into the amorphous SiO₂ from interface 2: Si167, 7.7 Å from the defect's centre, with bonds to four O", "HSE06": 0.17, "r²SCAN": 0.17, "PBEsol": 0.16}, {"member": "interstitial H, 0.6 Å into the amorphous SiO₂ from interface 2: Si187, 5.1 Å from the defect's centre, with bonds to four O", "HSE06": 0.3}]}, {"quantity": "the change that the defect makes in an atom's Hf 4f binding energy, in eV, with the defect in charge +1", "methods_and_checks": ["XPS binding energies by ΔSCF in VASP 6.6.1, with plane waves to 420 eV and PAW potentials, in the screened hybrid HSE06, the meta-GGA r²SCAN and the GGA PBEsol, each self-consistent. A binding energy is the total energy with one core electron taken from one atom, less the ground state's, with the atoms held. The valence electrons relax about the hole. The hole is spherical and has no spin, and the other core electrons are frozen, so there are no multiplets, spin–orbit splittings, satellites or widths. The structures were relaxed beforehand in our DFT code's HSE06. The runs have the one k-point (¼, ¼, ¼). The electron leaves the cell, and the hole's periodic images are removed by this study's own solution of Komsa and Pasquarello's model, with the layers' calculated optical permittivities. That leaves a lone hole at its nearest interface, with the thick layer on each side going on for ever, and with any layer of under 8.5 Å between them as it is. No layer has free carriers. The defect has the lowest form that a search found near its site, from starts that were built by rule or proposed by learned potentials. It's named as it was built, and its bonds show what it became. Only a few of the added and near atoms have a hole. Most near ones were picked for a bond to an added atom or for the largest change of their potential in our DFT code, so they aren't typical. Each charge has the spin that a search for lower electronic states found in our DFT code, and keeps it with the hole. Of the charges that stayed at the defect, those given are up to three that HSE06 has lowest as the Fermi level crosses the gap of monoclinic HfO₂, with the one at its top, and the neutral one of a bare O vacancy. None under −4 was tried, and those over +4 only for some impurities and added protons. The defect's own images are removed by that model too, with static permittivities, and its cell is lined up with the clean stack at the far atoms. Each binding energy is calculated as a difference from the same line in a gas. A shift uses no measured value. The valence edge of monoclinic HfO₂ is its bulk's, at the layer's middle in the clean stack, in each functional's own bands, and a crystal's includes spin–orbit coupling. Its distance from this cell's last filled level is our DFT code's, with r²SCAN's for PBEsol. A measurement from the Fermi level is higher by that level's height over the edge. Against measurements, this study's HSE06 values (r²SCAN's at metals) were off on average by 0.32 eV (28.4%) in 55 shifts of atoms at interfaces or defects (with the right sign in 50 of the 51 of 0.3 eV or more), 0.33 eV (12.1%) in 16 shifts between layers (with the right sign in 16 of the 16 of 0.3 eV or more) and 0.42 eV (42% of a typical shift of 1 eV) in 38 lines counted from another element's or from a metal's Fermi level. Our marks are 25% with nine right signs in ten for each of the first two groups, and 0.5 eV for the third. By those, the first misses. Without GeO₂'s values, whose miss led us to change Ge's PAW file, the first group was 0.29 eV (26.6%) off, and the first misses. 49 more measured values have no calculated one. A measured peak's assignment to a bonding is itself often inferred, and some were measured on another shell, as Ga's and Ge's 3d. As a test of the frozen core, HSE06's shifts between gas molecules were set against all-electron ΔSCF in PySCF: Hf 4f was, on average over 3 shifts, 0.29 eV (21%) too large. Each value is one atom's, in one small model, and atoms of one bonding differ by a few tenths of an eV in a glass. The core is frozen but for the hole."], "members": [{"member": "interstitial H, 0.6 Å into the amorphous SiO₂ from interface 2: Hf5, 4.6 Å from the defect's centre, with bonds to seven O", "r²SCAN": 0.3}, {"member": "interstitial H, 0.5 Å into the amorphous SiO₂ from interface 2: Hf2, 2.7 Å from the defect's centre, with bonds to five O", "HSE06": 1.06, "r²SCAN": 1.01, "PBEsol": 0.93}, {"member": "interstitial H, 0.5 Å into the amorphous SiO₂ from interface 2: Hf7, 4.0 Å from the defect's centre, with bonds to six O", "HSE06": 0.32}, {"member": "interstitial H, 0.2 Å into the monoclinic HfO₂ from interface 2: Hf19, 6.5 Å from the defect's centre, with bonds to seven O", "HSE06": 0.2, "r²SCAN": 0.19, "PBEsol": 0.18}, {"member": "interstitial H, 0.2 Å into the monoclinic HfO₂ from interface 2: Hf7, 2.7 Å from the defect's centre, with bonds to six O", "HSE06": 0.82, "r²SCAN": 0.77, "PBEsol": 0.71}, {"member": "interstitial H, 5.6 Å into the monoclinic HfO₂ from interface 2: Hf20, 2.7 Å from the defect's centre, with bonds to seven O", "HSE06": 0.43, "r²SCAN": 0.4, "PBEsol": 0.36}]}, {"quantity": "the change that the defect makes in an atom's Hf 4f binding energy, in eV, with the defect in charge −1", "methods_and_checks": ["XPS binding energies by ΔSCF in VASP 6.6.1, with plane waves to 420 eV and PAW potentials, in the screened hybrid HSE06, the meta-GGA r²SCAN and the GGA PBEsol, each self-consistent. A binding energy is the total energy with one core electron taken from one atom, less the ground state's, with the atoms held. The valence electrons relax about the hole. The hole is spherical and has no spin, and the other core electrons are frozen, so there are no multiplets, spin–orbit splittings, satellites or widths. The structures were relaxed beforehand in our DFT code's HSE06. The runs have the one k-point (¼, ¼, ¼). The electron leaves the cell, and the hole's periodic images are removed by this study's own solution of Komsa and Pasquarello's model, with the layers' calculated optical permittivities. That leaves a lone hole at its nearest interface, with the thick layer on each side going on for ever, and with any layer of under 8.5 Å between them as it is. No layer has free carriers. The defect has the lowest form that a search found near its site, from starts that were built by rule or proposed by learned potentials. It's named as it was built, and its bonds show what it became. Only a few of the added and near atoms have a hole. Most near ones were picked for a bond to an added atom or for the largest change of their potential in our DFT code, so they aren't typical. Each charge has the spin that a search for lower electronic states found in our DFT code, and keeps it with the hole. Of the charges that stayed at the defect, those given are up to three that HSE06 has lowest as the Fermi level crosses the gap of monoclinic HfO₂, with the one at its top, and the neutral one of a bare O vacancy. None under −4 was tried, and those over +4 only for some impurities and added protons. The defect's own images are removed by that model too, with static permittivities, and its cell is lined up with the clean stack at the far atoms. Each binding energy is calculated as a difference from the same line in a gas. A shift uses no measured value. The valence edge of monoclinic HfO₂ is its bulk's, at the layer's middle in the clean stack, in each functional's own bands, and a crystal's includes spin–orbit coupling. Its distance from this cell's last filled level is our DFT code's, with r²SCAN's for PBEsol. A measurement from the Fermi level is higher by that level's height over the edge. Against measurements, this study's HSE06 values (r²SCAN's at metals) were off on average by 0.32 eV (28.4%) in 55 shifts of atoms at interfaces or defects (with the right sign in 50 of the 51 of 0.3 eV or more), 0.33 eV (12.1%) in 16 shifts between layers (with the right sign in 16 of the 16 of 0.3 eV or more) and 0.42 eV (42% of a typical shift of 1 eV) in 38 lines counted from another element's or from a metal's Fermi level. Our marks are 25% with nine right signs in ten for each of the first two groups, and 0.5 eV for the third. By those, the first misses. Without GeO₂'s values, whose miss led us to change Ge's PAW file, the first group was 0.29 eV (26.6%) off, and the first misses. 49 more measured values have no calculated one. A measured peak's assignment to a bonding is itself often inferred, and some were measured on another shell, as Ga's and Ge's 3d. As a test of the frozen core, HSE06's shifts between gas molecules were set against all-electron ΔSCF in PySCF: Hf 4f was, on average over 3 shifts, 0.29 eV (21%) too large. Each value is one atom's, in one small model, and atoms of one bonding differ by a few tenths of an eV in a glass. The core is frozen but for the hole."], "members": [{"member": "interstitial H, 0.5 Å into the amorphous SiO₂ from interface 2: Hf5, bonded to the added H, with bonds to six O and one H", "HSE06": -1.03, "r²SCAN": -0.99, "PBEsol": -0.95}, {"member": "interstitial H, 0.4 Å into the monoclinic HfO₂ from interface 2: Hf2, bonded to the added H, with bonds to five O and one H", "HSE06": -0.62, "r²SCAN": -0.59, "PBEsol": -0.57}, {"member": "interstitial H, 0.4 Å into the monoclinic HfO₂ from interface 2: Hf7, bonded to the added H, with bonds to six O and one H", "HSE06": -0.8, "r²SCAN": -0.77, "PBEsol": -0.73}, {"member": "interstitial H, 4.2 Å into the monoclinic HfO₂ from interface 2: Hf19, bonded to the added H, with bonds to seven O and one H", "HSE06": -0.17, "r²SCAN": -0.15, "PBEsol": -0.15}, {"member": "interstitial H, 4.2 Å into the monoclinic HfO₂ from interface 2: Hf7, 6.0 Å from the defect's centre, with bonds to six O", "HSE06": -0.15, "r²SCAN": -0.14, "PBEsol": -0.13}, {"member": "interstitial H, 4.5 Å into the monoclinic HfO₂ from interface 2: Hf20, bonded to the added H, with bonds to seven O and one H", "HSE06": -0.54, "r²SCAN": -0.51, "PBEsol": -0.47}], "agreement": {"margin": 0.1, "all methods": {"on_each_member's_sign": {"agree": 6, "disagree": 0}, "on_each_pair's_order": {"agree": 13, "disagree": 0, "too_close_to_tell": 2}}, "r²SCAN against HSE06": {"on_each_member's_sign": {"agree": 6, "disagree": 0}, "on_each_pair's_order": {"agree": 13, "disagree": 0, "too_close_to_tell": 2}, "mean_difference": 0.0267, "mean_absolute_difference_as_percent_of_the_mean_size": 4.8, "mean_absolute_difference_in_changes_between_members_as_percent_of_their_mean_size": 2.8}, "PBEsol against HSE06": {"on_each_member's_sign": {"agree": 6, "disagree": 0}, "on_each_pair's_order": {"agree": 13, "disagree": 0, "too_close_to_tell": 2}, "mean_difference": 0.0517, "mean_absolute_difference_as_percent_of_the_mean_size": 9.4, "mean_absolute_difference_in_changes_between_members_as_percent_of_their_mean_size": 7.4}}}]}